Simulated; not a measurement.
{"formula": "LaIrSn", "space_group": "P-62m", "property": "electric field gradients and quadrupole couplings", "method": {"name": "r²SCAN", "program": "dft", "known_error": "These runs use's own PAW data, which differ from the ground state's."}, "notes": ["The gradients are for atoms at rest. Vzz is the tensor's principal value of largest size. A coupling is the size of eQVzz/h, for the isotope's tabulated quadrupole moment Q (Stone, IAEA, INDC(NDS)-0833, 2021). A site's number counts its element's sites in the structure's order.", "Spin–orbit coupling is left out, which can move the gradients at and beside Ir and Sn. In our tests it moved some heavy elements' by next to nothing, and Bi's in Bi₂Se₃ by over half."], "caution": "Some of these results are doubtful; see the notes after them.", "structure": {"cell": {"a": 7.516, "c": 4.242}, "sites": [["La", "3f", 0.4167, 0, 0], ["Ir", "1a", 0, 0, 0], ["Ir", "2d", "1/3", "2/3", 0.5], ["Sn", "3g", 0.7544, 0, 0.5]], "relaxed_in": "r²SCAN", "starting_structure": "a calculated one from the Materials Project"}, "values": {"sites": {"La": {"Vzz_1e21_V_per_m2": -8.46, "asymmetry": 0.94, "isotope": "139La", "quadrupole_coupling_size_MHz": 42.1, "highest_NQR_line_MHz": 8.18}, "Ir1": {"Vzz_1e21_V_per_m2": 0.08, "asymmetry": 0.0, "Vzz_axis": "along c", "isotope": "191Ir", "quadrupole_coupling_size_MHz": 1.54, "highest_NQR_line_MHz": 0.769}, "Ir2": {"Vzz_1e21_V_per_m2": 37.1, "asymmetry": 0.0, "Vzz_axis": "along c", "isotope": "191Ir", "quadrupole_coupling_size_MHz": 732, "highest_NQR_line_MHz": 366}, "Sn": {"Vzz_1e21_V_per_m2": -9.74, "asymmetry": 0.14}}}, "ground_state": {"method": "r²SCAN", "program": "dft", "energy_above_hull_meV_per_atom": 0, "magnetic_order": "none"}, "notes_on_the_results": {"notes": ["At Ir1, a coarser mesh of k-points changes the gradient by 27%.", "By Löwdin's projections in the DFT code, Ir1's d orbitals hold 8.10 electrons, and dxy + dx²−y² − (dxz + dyz)/2 − dz² is +0.14, with z along the axis of Vzz; Ir2's d orbitals hold 8.17 electrons, and dxy + dx²−y² − (dxz + dyz)/2 − dz² is −0.03, with z along the axis of Vzz. These counts move charge from anions to cations, so they compare only between sites with like neighbours, and to about 0.03 electron. A positive imbalance makes Vzz more positive, but uneven p orbitals, which aren't counted, often outweigh it.", "The gradient at Ir1 and Ir2 is less sure than the known error says.", "At La and Sn, a coarser mesh of k-points may change the gradient by up to a quarter, or by 0.04 × 10²¹ V/m² where it is small.", "Where the asymmetry is near 1, Vzz's sign and axis say little."]}, "run_times": {"this_property": ["r²SCAN single point with electric field gradients (9 atoms, 2,299 k-points): 3.0 min on 4 vCPUs (Intel Xeon).", "r²SCAN single point with electric field gradients on a coarser k-mesh as a check (9 atoms, 1,215 k-points): 62 s on 4 vCPUs (Intel Xeon).", "r²SCAN single point (9 atoms, 588 k-points): 42 s on 4 vCPUs (AMD EPYC).", "Together these used 19 vCPU-minutes."]}}